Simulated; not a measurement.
{"formula": "CsH", "space_group": "Fm-3m", "property": "the bulk modulus, at the volume where the RPA's energy is least", "method": {"name": "the RPA on the bulk modulus, starting from the crystal as relaxed in r²SCAN+rVV10", "program": "VASP 6.6.1; our DFT code", "by_quantity": ["bulk modulus: RPA"], "in_general": "Exact exchange plus correlation in the random-phase approximation (RPA), on r²SCAN's orbitals, at five volumes, without vibrations. The ground state's own method gives the curve's shape. Against measurements listed by Goldzak et al. (2022) and Levämäki et al. (2014), it missed on average by 2% for seven simple insulators, 4% for ten nonmagnetic transition metals and 7% for five soft metals. r²SCAN missed by 3, 8 and 6%. VASP gives the exchange and correlation energies, or our DFT code for a soft metal, and in a check the other repeats them. Our own scripts choose the cells, combine and extrapolate the runs, and fit the curve.", "caveats": ["The error is judged from the energies' scatter and their changes with the settings, and from the error of the volume, on which a modulus depends steeply. It leaves out the RPA's own error."]}, "notes": ["VASP calculated the energy by the RPA, with exact exchange, on r²SCAN's orbitals, at 25.41, 28.09, 31.04, 34.30 and 37.91 Å³ per atom.", "The error is judged from the energies' scatter and their changes with the settings, and from the error of the volume, on which a modulus depends steeply. It leaves out the RPA's own error. The calculations went as far as 125 k-points."], "structure": {"cell": {"a": 6.285}, "sites": [["Cs", "4a", 0, 0, 0], ["H", "4b", 0.5, 0.5, 0.5]], "relaxed_in": "r²SCAN+rVV10", "starting_structure": "a measured one from the Crystallography Open Database"}, "values": {"bulk_modulus_by_the_RPA_in_GPa": 11}, "notes_on_the_results": {"notes": ["Bulk modulus by the RPA: 11 ± 1 GPa, at zero pressure and without vibrations. That is at 31.53 Å³ per atom, where its energy is least.", "From the same cells r²SCAN+rVV10 gives 11 GPa, at its own 31.04 Å³ per atom, and 10 at the RPA's volume.", "At those volumes the RPA's energy lies 57, 16, 0, 8 and 33 meV per atom above the lowest of them, and r²SCAN+rVV10's figures are 47, 11, 0, 9 and 36.", "r²SCAN+rVV10's curve is scaled and tilted to fit the RPA's energies, which scatter about it by 0.6 meV per atom. The symmetry is kept, so nothing here tests whether the crystal is stable."], "on_the_method": {"uncertainty_of_the_calculation": {"bulk modulus": "0.9 GPa"}}}, "run_times": {"this_calculation": ["Our DFT code, r²SCAN+rVV10 relaxation in a fixed cell, 5 runs (2 atoms, 9×9×9 k-mesh, 1 step): 2 to 3 s each on 4 vCPUs (AMD EPYC), summing to 13 s."]}}